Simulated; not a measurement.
{"title": "A matched pair for the selective deposition of HfO₂: HfCl₄, with SiMe₂(NMe₂)₂ as the inhibitor, on Cu(111) and on ZrO₂", "precursor": "HfCl₄ [hafnium tetrachloride]", "inhibitor": "SiMe₂(NMe₂)₂ [bis(dimethylamino)dimethylsilane]", "co-reactant": "H₂O [water]", "series": ["Selective deposition: HfCl₄ [hafnium tetrachloride], after each inhibitor, on two surfaces. The first is bare Cu(111), and the second is hydroxylated monoclinic ZrO₂(-111), with 4.5 bridging OH per nm²", "Selective deposition: HfCl₄ [hafnium tetrachloride], after SiMe₂(NMe₂)₂ [bis(dimethylamino)dimethylsilane], on two surfaces. The first is bare Cu(111), and the second is each member in turn"], "method": "Plane-wave PAW DFT, on periodic slabs. Learned potentials quenched any glass and proposed the poses and paths, and r²SCAN+rVV10 refined the lowest, so it gives the structures, bond lengths and charges. The other functionals' energies are single points on those structures, with hybrids only where the slab has a gap. A lower pose or path may exist, and only a few sorts of first reaction were searched. On a layer those were up to three sorts at what is left of the surface, and one attack on the inhibitor.", "known_errors": "Such calculations failed our test of whether they predict a measured selectivity. A kinetic rule, which we fixed beforehand, turned their energies into a call of growth on one surface, on the other, or with no selectivity. It was right for 22 of 50 published cases (44%), where always saying “no selectivity” is right for 25. Of the 25 selective cases it got 6 and had 3 backwards, and it called 9 of the other 25 selective. Where all the functionals agreed it was right for 19 of 38. On 24 further cases it got 11, as does that same guess. This tests the slabs, the energies and that rule together, and says nothing of any one energy's accuracy. The simpler comparisons of rates that are given here weren't tested themselves, and neither they nor the methods' agreement should be read as a forecast of whether or where a film grows. Each surface is one small, ideal patch, which is taken to stay as it is. A rate is that of the most reactive site that was found, however scarce, so a face with few such sites can seem as reactive as one with many. Steps, grain boundaries, dirt, later reactions, the precursor's decomposition in the gas and the growth of nuclei are left out, so a ratio of first steps' rates isn't a film's selectivity. This method's transition states missed our check against measurements: r²SCAN+rVV10 put 18 of 19, mostly of small molecules on silicon and metals, lower against the gas than experiments do, and was off by 0.38 eV on average (76% of their mean size, or 3.7 decades in a rate at 250 °C), and rev-vdW-DF2 by 0.30 eV (59%). A second check judged r²SCAN+rVV10's mean errors by pass marks that we fixed beforehand. Its measurements are mostly of small molecules, and its desorptions mostly of weakly bound ones, near 200 K. The 55 free-energy barriers to desorption from metals were 22% off, mostly too high, which passes, but is no better than guessing one value for all (rev-vdW-DF2 was 30% off, mostly too low, and misses). Without Au and Ag r²SCAN+rVV10's error is 32%, which would miss. The 31 on bare oxides and graphite were 18% off, which passes (rev-vdW-DF2 was 29% off, and misses). The 20 prefactors of desorption were 1.5 decades off, mostly too high, which only just passes, but is no better than guessing one value for all. The 16 free-energy barriers to a first reaction on metals were 26% off, mostly too low, which misses (rev-vdW-DF2 was 26% off, mostly too low, and misses). The 14 free-energy barriers to a layer's decomposition on metals were 51% off, mostly too high, which misses, and is no better than guessing one value for all (rev-vdW-DF2 was 50% off, and misses). The worst was four times too high, in a perfect layer that left its fragments no free site, and 3 more layers gave no value. The 10 chances that a precursor reacts at a collision were 4.2 decades off, too high in 8, which misses, and is no better than guessing one value for all (rev-vdW-DF2 was 4.0 decades off, too high in 8, and misses). About half of those references are our estimates from the dose that saturates a face, whereas the calculation is for its best site. The 12 chances that H₂ or CH₄ reacts at a collision with a metal were 1.6 decades off, too high in 12, which passes (rev-vdW-DF2 was 1.0 decades off, too high in 10, and passes). The 43 full layers' densities were 27% off, which misses. On metals the outcome was right for 42 of 43 molecules that react on heating, and 18 of 27 that leave whole, which misses. Another 5 of its slowest cases hadn't ended. No rate was checked for a precursor of Mo, Ru or Hf, on a native oxide, or for any precursor on a layer.", "definitions": "Energies are electronic ones, in eV, with no zero-point term. A binding energy, a top and a reaction energy count from the surface and the molecule apart, and are negative where they lie lower. A reaction's top is its highest saddle, or what stands in for one, and its products may lie higher still. Its barrier is that top above the whole molecule's bound state, as it's given. No barrier was searched between that state and the gas or a path's start, so the desorption barrier is taken as the binding's size. A reaction's values are those of the site where its path was followed, and its product may lie lower at another. A table of the fastest reaction's rates takes each method's own fastest at each temperature. But on a layer each reaction's way in from the gas was followed too, and gives the top where it's the harder step. A layer's loss counts from the intact layer, with any co-reactant apart. It's that of one of the better-held molecules, so a weaker one may go sooner, and the last ones later. A method that has no value for it is given r²SCAN+rVV10's in the fates. Those and the uptakes are a freshly dosed layer's, before any co-reactant. A star marks what is bound to the surface, and ·H a molecule or ligand that has taken up a hydrogen.", "rates": {"about": "Rates are by transition-state theory, from each named method's energies on r²SCAN+rVV10's structures, with a value for each temperature. The spread is the range of the methods' logarithms. rev-vdW-DF2 and optB88-vdW are close kin, so their agreement shows little. Gases are ideal, with their translation, rigid rotation, symmetry number and spin. Calculated vibrations are r²SCAN+rVV10's harmonic ones, of the whole molecule and of the surface's light atoms that it engages. A small imaginary one counts as real, and any under 50 cm⁻¹ is raised to that. Vibrations from the clean face are r²SCAN+rVV10's harmonic ones for the same sort of state without the inhibitor, so they leave out any entropy that crowding takes. Estimated vibrations come from a rule of ours, which turns a gas's rigid motions into soft vibrations and is fitted to calculated ones, so their prefactors are only typical ones. On 919 calculated states, most of them outside that fit, it misses the free energy's thermal part by 12% on average (about 13-fold in a rate at 280 °C), and by far more with bulky ligands, so it's shifted to match a like calculated state where there is one. Every site is taken to cover 0.2 nm², to match the calculated one, to ignore its neighbours and to trap each molecule that strikes it while it's empty. Desorption follows from that by detailed balance. “At once” marks a constant over kT/h, about 10¹³ s⁻¹, where this theory fails and no spread is given. A reaction's rate is how fast an unreacted site is converted for good, if that were its only reaction. A product can fall back until its by-product leaves, or until a further step uses it up, which is assumed to take a second. Only the time that a site spends unreacted is counted, so a rate can exceed that step's. A layer's group that leaves as a molecule counts as lost only once it's in the gas. An H atom that splits off an arriving molecule on a metal is assumed not to return. The rate includes the wait for a molecule, so it can't exceed the collisions, and methods that all reach that limit may still differ on the barrier. Tunnelling, other conformers and a weakly bound molecule's free gliding are left out, so the spread isn't the whole error. These are single steps on an ideal face, and not rates of growth.", "celsius": [150, 250, 350], "pressures_Pa": {"precursor": 10, "inhibitor": 100, "co-reactant": 100}}, "surfaces": {"Cu(111)": {"is": "bare Cu(111)", "work_function_eV": {"r²SCAN+rVV10": 4.93}}, "ZrO₂": {"is": "hydroxylated monoclinic ZrO₂(-111), with 4.5 bridging OH per nm²", "note": "Every OH bridges two Zr, whereas half of those on the like face of HfO₂ are terminal, so the two differ in their sites as well as their cation.", "slab's_band_edges_from_the_vacuum_eV": {"r²SCAN+rVV10": {"highest_filled": -6.52, "lowest_empty": -2.09}, "HSE06-D3(BJ)": {"highest_filled": -7.22, "lowest_empty": -1.67}}}}, "precursor_on_the_clean_surfaces": {"Cu(111)": {"cell": "0.88 nm², 64 atoms before the gas, 4×4 k-points and 510 eV", "whole_molecule": {"held_by": "4 bonds between its Hf and the face's Cu and 3 bonds between its Cl and the face's Cu", "shortest_distances_Å": {"its Hf to the face's Cu": 2.51, "its Cl to the face's Cu": 2.43}, "its_most_stretched_bond": "Hf–Cl, by 8%", "bader_charge_of_the_bound_molecule_e": -0.3, "binding_energy_eV": {"r²SCAN+rVV10": -1.24, "rev-vdW-DF2": -0.72, "optB88-vdW": -0.78, "spread": "0.52 eV (42%)"}, "vibrations": "calculated", "desorption": {"log10_prefactor_per_second_at_250_C": 16.5, "log10_rate_constant_per_second": {"r²SCAN+rVV10": [3.0, 5.6, 7.4], "rev-vdW-DF2": [9.2, 10.6, 11.6], "optB88-vdW": [8.5, 10.1, 11.1], "spread": [6.2, 5.0, 4.2]}}}, "fastest_reaction_by_r²SCAN+rVV10_at_250_C": {"equation": "HfCl₄ → HfCl₃* + Cl*", "doubts": ["Some of these results are doubtful; see the notes after them."], "sort": "scission of its Hf–Cl bond", "lengths_at_its_top_Å": {"Hf–Cl, parting": 2.95}, "bader_charge_of_the_gas's_atoms_at_its_end_e": -0.21, "vibrations": "calculated", "log10_prefactor_per_second_at_250_C": 12.8, "notes_on_the_results": {"doubts": ["By r²SCAN+rVV10 at 250 °C its product mostly falls back, so its rate rests on the assumed further step, and would be higher if that is quicker, as when its parts move apart on the metal or one of them desorbs."]}}}, "ZrO₂": {"cell": "1.33 nm², 126 atoms before the gas, 1×1 k-points and 540 eV", "doubts": ["Some of these results are doubtful; see the notes after them."], "whole_molecule": {"held_by": "2 bonds between its Hf and the face's O, 2 bonds between its Cl and the face's Zr and 1 hydrogen bond between its Cl and the face's H", "shortest_distances_Å": {"its Hf to the face's O": 2.09, "its Cl to the face's Zr": 2.78, "its Cl to the face's H": 2.09}, "its_most_stretched_bond": "Hf–Cl, by 11%", "bader_charge_of_the_bound_molecule_e": -0.18, "binding_energy_eV": {"r²SCAN+rVV10": -3.46, "rev-vdW-DF2": -2.94, "optB88-vdW": -3.14, "HSE06-D3(BJ)": -3.88, "ωB97M-V": -3.7, "spread": "0.94 eV (27%)"}, "vibrations": "calculated", "desorption": {"log10_prefactor_per_second_at_250_C": 17.4, "log10_rate_constant_per_second": {"r²SCAN+rVV10": [-22.8, -15.1, -9.9], "rev-vdW-DF2": [-16.5, -10.0, -5.6], "optB88-vdW": [-18.9, -12.0, -7.3], "HSE06-D3(BJ)": [-27.7, -19.1, -13.2], "ωB97M-V": [-25.6, -17.3, -11.8], "spread": [11.2, 9.1, 7.6]}}}, "fastest_reaction_by_r²SCAN+rVV10_at_250_C": {"equation": "O–H* + HfCl₄ → O–HfCl₃* + HCl", "doubts": ["Some of these results are doubtful; see the notes after them."], "sort": "exchange of its Cl with the face's O–H", "lengths_at_its_top_Å": {"O–H, parting": 1.11, "H–Cl, forming": 1.68, "Hf–O, forming": 1.95}, "reaction_energy_with_the_by_product_in_the_gas_eV": {"r²SCAN+rVV10": -1.85, "rev-vdW-DF2": -1.54, "optB88-vdW": -1.66, "HSE06-D3(BJ)": -2.25, "ωB97M-V": -2.0, "spread": "0.71 eV (38%)"}, "desorption_barrier_of_the_by_product_eV": {"r²SCAN+rVV10": 0.56, "rev-vdW-DF2": 0.51, "optB88-vdW": 0.56, "HSE06-D3(BJ)": 0.61, "ωB97M-V": 0.51, "spread": "0.10 eV (18%)"}, "vibrations": "calculated and estimated", "log10_prefactor_per_second_at_250_C": 13.2, "notes_on_the_results": {"doubts": ["A stretch of its way has no located saddle, and a higher one may lie there.", "Its top has no imaginary vibration among the atoms that were moved, so it's very flat, or needs more of the face to move.", "One of its bonds parts where no saddle was located, so its saddle is that of another stage.", "Its saddle is very loose, or another motion's."]}}, "other_reactions": [{"equation": "HfCl₄ → HfCl₃* + Cl*", "doubts": ["Some of these results are doubtful; see the notes after them."], "notes_on_the_results": {"doubts": ["At 250 °C its product mostly falls back.", "Its product is only a shoulder just past the saddle, and no settled form of it was found.", "Its top has no imaginary vibration among the atoms that were moved, so it's very flat, or needs more of the face to move.", "Its saddle is very loose, or another motion's."]}}], "notes_on_the_results": {"doubts": ["The face has rearranged under the bound molecule, in that 1 of its Zr–O bonds parted. The binding includes that, and no barrier to it was searched for."]}}}, "inhibitor_on_the_clean_surfaces": {"Cu(111)": {"cell": "0.88 nm², 64 atoms before the gas, 4×4 k-points and 510 eV", "whole_molecule": {"held_by": "no bond or hydrogen bond, going by distances", "shortest_distances_Å": {"its N to the face's Cu": 2.35}, "its_most_stretched_bond": "Si–N, by 3%", "bader_charge_of_the_bound_molecule_e": 0.01, "binding_energy_eV": {"r²SCAN+rVV10": -1.16, "rev-vdW-DF2": -0.77, "optB88-vdW": -0.94, "spread": "0.39 eV (34%)"}, "vibrations": "calculated", "desorption": {"log10_prefactor_per_second_at_250_C": 19.7, "log10_rate_constant_per_second": {"r²SCAN+rVV10": [6.9, 9.4, 11.0], "rev-vdW-DF2": [11.5, "at once", "at once"], "optB88-vdW": [9.5, 11.5, 12.8], "spread": [4.6, null, null]}}}, "fastest_reaction_by_r²SCAN+rVV10_at_250_C": {"equation": "SiMe₂(NMe₂)₂ → C₆H₁₇N₂Si* + H*, by C–H scission", "doubts": ["Some of these results are doubtful; see the notes after them."], "sort": "scission of one of its C–H bonds", "lengths_at_its_top_Å": {"C–H, parting": 1.96}, "bader_charge_of_the_gas's_atoms_at_its_end_e": -0.38, "reaction_energy_eV": {"r²SCAN+rVV10": -0.47, "rev-vdW-DF2": -0.07, "optB88-vdW": -0.18, "spread": "0.40 eV (85%)"}, "vibrations": "calculated", "log10_prefactor_per_second_at_250_C": 14.9, "notes_on_the_results": {"doubts": ["By r²SCAN+rVV10 at 250 °C its H could return within a second, so its rate holds only if that H is carried off.", "Its reaction energy is that of a lower form of the product, to which no way was calculated."]}}, "other_reactions": [{"equation": "SiMe₂(NMe₂)₂ → SiMe₂(NMe₂)* + NMe₂*", "doubts": ["Some of these results are doubtful; see the notes after them."], "r²SCAN+rVV10": {"reaction_energy_eV": -0.65}, "notes_on_the_results": {"doubts": ["At 250 °C its product mostly falls back.", "Another proposed path, which might be lower, came to nothing in DFT.", "On its path the molecule comes near its periodic image, so the values include that contact.", "Its reaction energy is that of a lower form of the product, to which no way was calculated."]}}]}, "ZrO₂": {"cell": "1.33 nm², 126 atoms before the gas, 1×1 k-points and 540 eV", "doubts": ["Some of these results are doubtful; see the notes after them."], "whole_molecule": {"held_by": "2 bonds between its N and the face's Zr", "shortest_distances_Å": {"its N to the face's Zr": 2.59}, "its_most_stretched_bond": "Si–N, by 4%", "bader_charge_of_the_bound_molecule_e": 0.07, "binding_energy_eV": {"r²SCAN+rVV10": -1.58, "rev-vdW-DF2": -1.29, "optB88-vdW": -1.58, "HSE06-D3(BJ)": -1.77, "ωB97M-V": -1.74, "spread": "0.48 eV (30%)"}, "vibrations": "calculated", "desorption": {"log10_prefactor_per_second_at_250_C": 21.0, "log10_rate_constant_per_second": {"r²SCAN+rVV10": [3.9, 7.2, 9.4], "rev-vdW-DF2": [7.5, 10.1, 11.8], "optB88-vdW": [4.0, 7.3, 9.5], "HSE06-D3(BJ)": [1.7, 5.4, 7.9], "ωB97M-V": [2.0, 5.7, 8.1], "spread": [5.8, 4.7, 3.9]}}}, "fastest_reaction_by_r²SCAN+rVV10_at_250_C": {"equation": "O–H* + SiMe₂(NMe₂)₂ → O–SiMe₂(NMe₂)* + HNMe₂", "sort": "exchange of its NMe₂ with the face's O–H", "lengths_at_its_top_Å": {"O–H, parting": 1.67, "H–N, forming": 1.05, "Si–O, forming": 2.52}, "reaction_energy_with_the_by_product_in_the_gas_eV": {"r²SCAN+rVV10": -1.55, "rev-vdW-DF2": -1.38, "optB88-vdW": -1.57, "HSE06-D3(BJ)": -1.8, "ωB97M-V": -1.6, "spread": "0.42 eV (27%)"}, "desorption_barrier_of_the_by_product_eV": {"r²SCAN+rVV10": 0.46, "rev-vdW-DF2": 0.35, "optB88-vdW": 0.48, "HSE06-D3(BJ)": 0.49, "ωB97M-V": 0.48, "spread": "0.14 eV (30%)"}, "vibrations": "calculated", "log10_prefactor_per_second_at_250_C": 13.6}, "other_reactions": [{"equation": "SiMe₂(NMe₂)₂ → SiMe₂(NMe₂)* + NMe₂*", "doubts": ["Some of these results are doubtful; see the notes after them."], "r²SCAN+rVV10": {"reaction_energy_eV": -1.2}, "notes_on_the_results": {"doubts": ["A path with a saddle 0.11 eV lower was passed over, for its poorer product or its other stages.", "Its reaction energy is that of a lower form of the product, to which no way was calculated."]}}], "notes_on_the_results": {"doubts": ["The face has rearranged under the bound molecule, in that 1 of its Zr–O bonds parted. The binding includes that, and no barrier to it was searched for."]}}}, "inhibitor_layers": {"Cu(111)": {"form": "a layer of SiC₆H₁₇N₂ from SiMe₂(NMe₂)₂, held by C–Cu bonds (SiMe₂(NMe₂)₂ → SiC₆H₁₇N₂* + ½ H₂)", "molecules_in_the_cell": 3, "molecules_per_nm2": 2.0, "height_Å": 6.1, "bonds_to_the_face": {"C–Cu": {"for_each_molecule": 1.7, "mean_Å": 2.16}, "N–Cu": {"for_each_molecule": 0.7, "mean_Å": 2.19}}, "share_of_the_face_hidden_from_above": 0.95, "widest_opening_from_above_Å": 1.1, "widest_opening_with_one_missing_Å": 5.5, "energy_of_adding_the_first_eV": {"r²SCAN+rVV10": -0.42, "rev-vdW-DF2": 0.03, "optB88-vdW": -0.05, "spread": "0.45 eV (107%)"}, "notes_on_the_results": {"doubts": ["By r²SCAN+rVV10 this form wouldn't be taken up in 100 s at 100 Pa and then stay for a second, between 100 and 300 °C, so the layer may not form.", "At 200 °C, with the inhibitor at 100 Pa and what it gives off at 0.1 Pa, this layer's free energy is about 1.4 eV a cell above that of the clean face, by r²SCAN+rVV10 and a lone molecule's thermal terms. So it would fill only with more of the inhibitor, or less of that gas."]}}, "ZrO₂": {"form": "a layer of SiC₄H₁₂N from SiMe₂(NMe₂)₂, held by Si–O and N–Zr bonds, in place of some of the face's H (SiMe₂(NMe₂)₂ + H* → SiC₄H₁₂N* + C₂H₇N)", "molecules_in_the_cell": 3, "molecules_per_nm2": 2.3, "height_Å": 4.0, "bonds_to_the_face": {"Si–O": {"for_each_molecule": 1.0, "mean_Å": 1.61}, "N–Zr": {"for_each_molecule": 1.0, "mean_Å": 2.64}}, "share_of_the_face_hidden_from_above": 0.89, "widest_opening_from_above_Å": 1.6, "widest_opening_with_one_missing_Å": 6.4, "face's_protons_left_in_the_cell": {"O–H": 3}, "energy_of_adding_the_first_eV": {"r²SCAN+rVV10": -1.61, "rev-vdW-DF2": -1.39, "optB88-vdW": -1.58, "HSE06-D3(BJ)": -1.72, "ωB97M-V": -1.71, "spread": "0.33 eV (20%)"}, "loss_by_heat": {"equation": "C₄H₁₂NOSi* + H* → C₄H₁₃NOSi", "doubts": ["Some of these results are doubtful; see the notes after them."], "note": "In r²SCAN+rVV10 its top is crossed far faster than this, and the rate is set by the escape of what leaves.", "reaction_energy_with_the_by_product_adsorbed_eV": {"r²SCAN+rVV10": 0.81, "rev-vdW-DF2": 0.76, "optB88-vdW": 0.81, "HSE06-D3(BJ)": 0.78, "ωB97M-V": 0.87, "spread": "0.11 eV (14%)"}, "reaction_energy_with_the_by_product_in_the_gas_eV": {"r²SCAN+rVV10": 2.8, "rev-vdW-DF2": 2.45, "optB88-vdW": 2.79, "HSE06-D3(BJ)": 2.96, "ωB97M-V": 3.06, "spread": "0.61 eV (22%)"}, "vibrations": "calculated", "log10_rate_per_molecule_per_second": {"r²SCAN+rVV10": [-11.5, -5.4, -1.2], "rev-vdW-DF2": [-7.3, -2.0, 1.6], "optB88-vdW": [-11.4, -5.3, -1.2], "HSE06-D3(BJ)": [-13.4, -6.9, -2.5], "ωB97M-V": [-14.6, -7.9, -3.3], "spread": [7.3, 5.9, 4.9]}, "notes_on_the_results": {"doubts": ["Its saddle is very loose, or another motion's."]}}, "loss_by_H₂O": {"equation": "C₄H₁₂NOSi* + H₂O → C₄H₁₃NOSi + OH*", "doubts": ["Some of these results are doubtful; see the notes after them."], "vibrations": "calculated", "notes_on_the_results": {"doubts": ["A stretch of its way has no located saddle, and a higher one may lie there."]}}}}, "precursor_on_a_full_layer": {"Cu(111)": "It wasn't calculated, since this layer isn't shown to stay at any of these temperatures, by any of the methods.", "ZrO₂": {"cell": "1.33 nm², with 177 atoms in the slab and its layer, 1×1 k-points and a cutoff of 540 eV", "not_searched": ["The clean face's reaction HfCl₄ → HfCl₃* + Cl* wasn't searched here.", "The products of an attack at the N that anchors the inhibitor, with a ligand going to the face's Zr didn't keep their bonds as DFT relaxed them."], "whole_molecule": {"held_by": "no bond or hydrogen bond, going by distances", "shortest_distances_Å": {"its Hf to an inhibitor's H": 3.43}, "height_of_its_Hf_above_the_undisturbed_layer's_highest_heavy_atom_Å": 2.9, "bader_charge_of_the_bound_molecule_e": 0.0, "binding_energy_eV": {"r²SCAN+rVV10": -0.37, "rev-vdW-DF2": -0.31, "optB88-vdW": -0.47, "HSE06-D3(BJ)": -0.48, "ωB97M-V": -0.41, "spread": "0.17 eV (46%)"}, "vibrations": "estimated", "desorption": {"log10_rate_constant_per_second": {"r²SCAN+rVV10": ["at once", "at once", "at once"], "rev-vdW-DF2": ["at once", "at once", "at once"], "optB88-vdW": [12.2, "at once", "at once"], "HSE06-D3(BJ)": [12.1, 13.0, "at once"], "ωB97M-V": [12.9, "at once", "at once"]}}}, "notes_on_the_results": {"doubts": ["The search met a form of the layer that lies 0.27 eV below the one that it was given, and its energies count from that."]}}}, "precursor_on_a_layer_with_one_molecule_missing": {"Cu(111)": "It wasn't calculated, since this layer isn't shown to stay at any of these temperatures, by any of the methods.", "ZrO₂": {"cell": "1.33 nm², with 160 atoms in the slab and its layer, 1×1 k-points and a cutoff of 540 eV", "doubts": ["Some of these results are doubtful; see the notes after them."], "not_searched": ["The clean face's reaction HfCl₄ → HfCl₃* + Cl* wasn't searched here."], "whole_molecule": {"held_by": "bonding of its Hf to the face's O, bonding of its Cl to the face's Zr and hydrogen bonding of its Cl to the face's H", "shortest_distances_Å": {"its Cl to the face's Zr": 2.7, "its Hf to the face's O": 1.98}, "height_of_its_Hf_above_the_undisturbed_layer's_highest_heavy_atom_Å": -1.8, "bader_charge_of_the_bound_molecule_e": -0.21, "binding_energy_eV": {"r²SCAN+rVV10": -3.29, "rev-vdW-DF2": -2.75, "optB88-vdW": -3.03, "HSE06-D3(BJ)": -3.61, "ωB97M-V": -3.58, "spread": "0.86 eV (26%)"}, "vibrations": "estimated", "desorption": {"log10_prefactor_per_second_at_250_C": 17.3, "log10_rate_constant_per_second": {"r²SCAN+rVV10": [-20.6, -13.3, -8.4], "rev-vdW-DF2": [-14.1, -8.1, -4.1], "optB88-vdW": [-17.5, -10.8, -6.3], "HSE06-D3(BJ)": [-24.3, -16.4, -11.0], "ωB97M-V": [-24.0, -16.1, -10.7], "spread": [10.2, 8.3, 6.9]}}}, "fastest_reaction_by_r²SCAN+rVV10_at_250_C": {"equation": "O–H* + HfCl₄ → O–HfCl₃* + HCl", "sort": "exchange of its Cl with the face's O–H", "lengths_at_its_top_Å": {"O–H, parting": 1.44, "H–Cl, forming": 1.41, "Hf–O, forming": 1.94}, "reaction_energy_with_the_by_product_in_the_gas_eV": {"r²SCAN+rVV10": -2.15, "rev-vdW-DF2": -1.83, "optB88-vdW": -2.03, "HSE06-D3(BJ)": -2.51, "ωB97M-V": -2.36, "spread": "0.68 eV (32%)"}, "desorption_barrier_of_the_by_product_eV": {"r²SCAN+rVV10": 0.34, "rev-vdW-DF2": 0.33, "optB88-vdW": 0.38, "HSE06-D3(BJ)": 0.39, "ωB97M-V": 0.32, "spread": "0.07 eV (21%)"}, "vibrations": "from the clean face and estimated", "log10_prefactor_per_second_at_250_C": 13.1}, "other_reactions": [{"equation": "O–[C₄H₁₂NSi]* + HfCl₄ → O–HfCl₃* + [C₄H₁₂NSi]Cl*, where the inhibitor's group is in square brackets", "r²SCAN+rVV10": {"reaction_energy_eV": -1.86}, "notes_on_the_results": {"doubts": ["At 250 °C its product mostly falls back."]}}], "notes_on_the_results": {"doubts": ["Other bonds changed too, or an inhibitor was pushed up, and the energies include that."]}}}, "comparison": {"about": "These are calculated steps on ideal slabs, and no forecast of whether or where a film grows, even where the methods agree. A rule that we built on such steps called 22 of 50 published cases of selective deposition rightly (44%), where always saying “no selectivity” gets 25. What follows comes from the same states as the rates above. The precursor's uptake is how often an empty site gains it for at least a second. Where the bound molecule stays that long, every collision is assumed to count, less any that a calculated saddle before that state turns back. Otherwise it's the collisions times the chance of its likeliest reaction that leaves its central atom there. It has a range where a product can fall back or carry that atom off, or where the whole molecule, if it ignored its neighbours, would fill most sites but leaves within a second, as the further step that uses that state up takes a second or no time. Where r²SCAN+rVV10 has a by-product leave within that second, its calculated exit is the further step, and gives no range. By our own criterion the inhibitor stays where a lone molecule takes the layer's form within 100 s at 100 Pa, and then can't return to the gas within a second. A form that loses an H to a metal, or an acidic one to a bare metallic nitride's N or a metal's adsorbed O (whose hop to the metal is assumed), stays instead unless it's over 0.2 eV uphill in free energy, with that H adsorbed or gone as H₂ at 0.1 Pa, and always where we lack the H's energy. The layer is then taken to be complete, unless heat removes one of its molecules, or takes one over the top of a scission on a metal (other than a β hydrogen's), within a second, which may only thin it, and the precursor then has no rate. Nor has it where a form that wouldn't last crosses such a top, or loses one of two fragments other than H, sooner than it returns to the gas. Otherwise, where no form stays the surface is taken to be clean, though a few molecules may still break there, and where only another form does, whose layer wasn't calculated, the precursor has no rate. A layer is full by our own cut-off on what a further molecule gains, and a missing molecule's site is as it was before the inhibitor came. Further bonds, cross-links and reactions of a molecule's leftover ligands are left out, and only a few sorts of loss were searched. A form that has given off a by-product is assumed not to return, though on a hydroxylated oxide it might, by taking a neighbouring OH's proton.", "the_inhibitor's_fate": {"Cu(111)": {"r²SCAN+rVV10": ["has no known fate (its layer's energies and a lone molecule's disagree)", "doesn't stay", "doesn't stay"], "rev-vdW-DF2": ["doesn't stay", "doesn't stay", "doesn't stay"], "optB88-vdW": ["doesn't stay", "doesn't stay", "doesn't stay"]}, "ZrO₂": {"r²SCAN+rVV10": ["stays", "stays", "stays"], "rev-vdW-DF2": ["stays", "stays", "thins or decomposes"], "optB88-vdW": ["stays", "stays", "stays"], "HSE06-D3(BJ)": ["stays", "stays", "stays"], "ωB97M-V": ["stays", "stays", "stays"]}}, "log10_of_the_precursor's_uptake_on_Cu(111)_over_that_on_ZrO₂": {"without the inhibitor": {"r²SCAN+rVV10": ["-3.0 to 0.0", "-5.5 to 0.0", "-7.2 to 0.0"], "rev-vdW-DF2": ["-8.8 to 0.0", "-10.2 to 0.0", "-11.1 to -0.1"], "optB88-vdW": ["-8.1 to 0.0", "-9.6 to 0.0", "-10.6 to 0.0"], "spread": [5.8, 4.7, 3.9]}}, "at_250_C": {"without the inhibitor": "By r²SCAN+rVV10, on Cu(111) the precursor is taken up by reacting (HfCl₄ → HfCl₃* + Cl*), at about 10^-1 s⁻¹, or at about 10^4 s⁻¹ if that product, which can fall back, is used up at once. On ZrO₂ the precursor binds by 3.5 eV and stays, and is assumed to be taken up at every collision, which is an upper limit, as any barrier on its way in is left out. On ZrO₂ the face has to rearrange to reach its bound state. Its calculated uptake is left undecided between the two by all 3 methods."}}, "run_times": {"about": "Measured hours of all the calculations that this pair draws on, most of which other records share. A card is a GPU.", "programs": ["dft", "dft", "PET-MAD-S 1.6.0", "simple-dftd3 1.7"], "r²SCAN+rVV10": {"core_hours": 812.98, "card_hours": 0.19}, "rev-vdW-DF2": {"core_hours": 62.24}, "optB88-vdW": {"core_hours": 64.21}, "HSE06-D3(BJ)": {"core_hours": 8.68, "card_hours": 0.36}, "ωB97M-V": {"core_hours": 66.28, "card_hours": 0.86}, "searches, and other runs": {"core_hours": 543.35, "card_hours": 0.23}}}